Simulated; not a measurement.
{"series": "Ions by the loss of F from POₙF, in the gas", "what_changes": "the number of O ligands, n", "about": "These values are gathered from the members' own records, and the series may have further members that aren't given here. A pair of members is compared in the methods that have both. The methods disagree on it if two put it in opposite orders, each by more than any stated margin, and it's otherwise too close to tell if one is within that margin. Signs are counted likewise. A percentage is null where the mean size is within the margin. Agreement between methods doesn't show that they're right.", "quantities": [{"quantity": "the threshold at 0 K of dissociative attachment, with the electron on what is lost, in eV", "methods_and_checks": ["A threshold is the least energy that an electron has to bring for the parts at rest, with no barrier or resonance calculated, and a negative one means that the step gives out energy. Single points in PySCF, in a triple-zeta basis with diffuse functions (quadruple zeta for CCSD(T)), on ωB97X-D3(BJ) structures, with a shared spin–orbit shift and, unless the value is vertical, zero-point energy. A member may never have been made. Each ion has the lowest form that any start reached. Other isomers weren't searched for, and may lie lower. Thresholds of attachment aren't checked against measurements."], "members": [{"member": "e⁻ + POF → PO + F⁻", "ωB97M-V": 2.35, "PBE0-D3(BJ)": 2.26, "r²SCAN-D4": 2.29, "B2GP-PLYP-D3(BJ)": 2.16, "CCSD(T)": 2.24}, {"member": "e⁻ + PO2F → PO2 + F⁻", "ωB97M-V": 1.82, "PBE0-D3(BJ)": 1.78, "r²SCAN-D4": 1.74, "B2GP-PLYP-D3(BJ)": 1.69, "CCSD(T)": 1.8}], "agreement": {"margin": 0.05, "all methods": {"on_each_member's_sign": {"agree": 2, "disagree": 0}, "on_each_pair's_order": {"agree": 1, "disagree": 0}}, "PBE0-D3(BJ) against ωB97M-V": {"on_each_member's_sign": {"agree": 2, "disagree": 0}, "on_each_pair's_order": {"agree": 1, "disagree": 0}, "mean_difference": -0.065, "mean_absolute_difference_as_percent_of_the_mean_size": 3.1, "mean_absolute_difference_in_changes_between_members_as_percent_of_their_mean_size": 9.4}, "r²SCAN-D4 against ωB97M-V": {"on_each_member's_sign": {"agree": 2, "disagree": 0}, "on_each_pair's_order": {"agree": 1, "disagree": 0}, "mean_difference": -0.07, "mean_absolute_difference_as_percent_of_the_mean_size": 3.4, "mean_absolute_difference_in_changes_between_members_as_percent_of_their_mean_size": 3.8}, "B2GP-PLYP-D3(BJ) against ωB97M-V": {"on_each_member's_sign": {"agree": 2, "disagree": 0}, "on_each_pair's_order": {"agree": 1, "disagree": 0}, "mean_difference": -0.16, "mean_absolute_difference_as_percent_of_the_mean_size": 7.7, "mean_absolute_difference_in_changes_between_members_as_percent_of_their_mean_size": 11.3}, "CCSD(T) against ωB97M-V": {"on_each_member's_sign": {"agree": 2, "disagree": 0}, "on_each_pair's_order": {"agree": 1, "disagree": 0}, "mean_difference": -0.065, "mean_absolute_difference_as_percent_of_the_mean_size": 3.1, "mean_absolute_difference_in_changes_between_members_as_percent_of_their_mean_size": 17.0}}}, {"quantity": "the threshold at 0 K of dissociative ionisation, in eV", "methods_and_checks": ["A threshold is the least energy that an electron has to bring for the parts at rest, with no barrier or resonance calculated, and a negative one means that the step gives out energy. Single points in PySCF, in a triple-zeta basis with diffuse functions (quadruple zeta for CCSD(T)), on ωB97X-D3(BJ) structures, with a shared spin–orbit shift and, unless the value is vertical, zero-point energy. A member may never have been made. Each ion has the lowest form that any start reached. Other isomers weren't searched for, and may lie lower. The check that follows covers only the members that are marked as within it. On 16 measured thresholds of dissociative ionisation (of halomethanes, three hydrides and three carbonyls), ωB97M-V is off by a mean of 0.25 eV (2.1%), which passes the limit of 3% that was set beforehand, as do its trends."], "members": [{"member": "e⁻ + POF → PO⁺ + F + 2 e⁻", "ωB97M-V": 13.98, "PBE0-D3(BJ)": 14.09, "r²SCAN-D4": 14.19, "B2GP-PLYP-D3(BJ)": 13.9, "CCSD(T)": 13.94}, {"member": "e⁻ + PO2F → PO2⁺ + F + 2 e⁻", "ωB97M-V": 15.95, "PBE0-D3(BJ)": 15.93, "r²SCAN-D4": 15.91, "B2GP-PLYP-D3(BJ)": 15.77, "CCSD(T)": 15.84}], "agreement": {"margin": 0.05, "all methods": {"on_each_member's_sign": {"agree": 2, "disagree": 0}, "on_each_pair's_order": {"agree": 1, "disagree": 0}}, "PBE0-D3(BJ) against ωB97M-V": {"on_each_member's_sign": {"agree": 2, "disagree": 0}, "on_each_pair's_order": {"agree": 1, "disagree": 0}, "mean_difference": 0.045, "mean_absolute_difference_as_percent_of_the_mean_size": 0.4, "mean_absolute_difference_in_changes_between_members_as_percent_of_their_mean_size": 6.6}, "r²SCAN-D4 against ωB97M-V": {"on_each_member's_sign": {"agree": 2, "disagree": 0}, "on_each_pair's_order": {"agree": 1, "disagree": 0}, "mean_difference": 0.085, "mean_absolute_difference_as_percent_of_the_mean_size": 0.8, "mean_absolute_difference_in_changes_between_members_as_percent_of_their_mean_size": 12.7}, "B2GP-PLYP-D3(BJ) against ωB97M-V": {"on_each_member's_sign": {"agree": 2, "disagree": 0}, "on_each_pair's_order": {"agree": 1, "disagree": 0}, "mean_difference": -0.13, "mean_absolute_difference_as_percent_of_the_mean_size": 0.9, "mean_absolute_difference_in_changes_between_members_as_percent_of_their_mean_size": 5.1}, "CCSD(T) against ωB97M-V": {"on_each_member's_sign": {"agree": 2, "disagree": 0}, "on_each_pair's_order": {"agree": 1, "disagree": 0}, "mean_difference": -0.075, "mean_absolute_difference_as_percent_of_the_mean_size": 0.5, "mean_absolute_difference_in_changes_between_members_as_percent_of_their_mean_size": 3.6}}}, {"quantity": "the threshold at 0 K of dissociative attachment, with the electron on what remains, in eV", "methods_and_checks": ["A threshold is the least energy that an electron has to bring for the parts at rest, with no barrier or resonance calculated, and a negative one means that the step gives out energy. Single points in PySCF, in a triple-zeta basis with diffuse functions (quadruple zeta for CCSD(T)), on ωB97X-D3(BJ) structures, with a shared spin–orbit shift and, unless the value is vertical, zero-point energy. A member may never have been made. Each ion has the lowest form that any start reached. Other isomers weren't searched for, and may lie lower. Thresholds of attachment aren't checked against measurements."], "members": [{"member": "e⁻ + POF → PO⁻ + F", "ωB97M-V": 4.63, "PBE0-D3(BJ)": 4.24, "r²SCAN-D4": 4.26, "B2GP-PLYP-D3(BJ)": 4.46, "CCSD(T)": 4.52}, {"member": "e⁻ + PO2F → PO2⁻ + F", "ωB97M-V": 1.72, "PBE0-D3(BJ)": 1.77, "r²SCAN-D4": 1.92, "B2GP-PLYP-D3(BJ)": 1.74, "CCSD(T)": 1.75}], "agreement": {"margin": 0.05, "all methods": {"on_each_member's_sign": {"agree": 2, "disagree": 0}, "on_each_pair's_order": {"agree": 1, "disagree": 0}}, "PBE0-D3(BJ) against ωB97M-V": {"on_each_member's_sign": {"agree": 2, "disagree": 0}, "on_each_pair's_order": {"agree": 1, "disagree": 0}, "mean_difference": -0.17, "mean_absolute_difference_as_percent_of_the_mean_size": 6.9, "mean_absolute_difference_in_changes_between_members_as_percent_of_their_mean_size": 15.1}, "r²SCAN-D4 against ωB97M-V": {"on_each_member's_sign": {"agree": 2, "disagree": 0}, "on_each_pair's_order": {"agree": 1, "disagree": 0}, "mean_difference": -0.085, "mean_absolute_difference_as_percent_of_the_mean_size": 9.0, "mean_absolute_difference_in_changes_between_members_as_percent_of_their_mean_size": 19.6}, "B2GP-PLYP-D3(BJ) against ωB97M-V": {"on_each_member's_sign": {"agree": 2, "disagree": 0}, "on_each_pair's_order": {"agree": 1, "disagree": 0}, "mean_difference": -0.075, "mean_absolute_difference_as_percent_of_the_mean_size": 3.0, "mean_absolute_difference_in_changes_between_members_as_percent_of_their_mean_size": 6.5}, "CCSD(T) against ωB97M-V": {"on_each_member's_sign": {"agree": 2, "disagree": 0}, "on_each_pair's_order": {"agree": 1, "disagree": 0}, "mean_difference": -0.04, "mean_absolute_difference_as_percent_of_the_mean_size": 2.2, "mean_absolute_difference_in_changes_between_members_as_percent_of_their_mean_size": 4.8}}}]}